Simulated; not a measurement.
{"formula": "AgZn3InS5", "space_group": "P1", "property": "Seebeck coefficient against doping and temperature", "of": {"carriers": "electrons"}, "method": {"name": "Boltzmann equation at a constant relaxation time, on HSE06's bands with spin–orbit coupling, as our own script fitted them to its levels and r²SCAN's", "program": "The DFT code and BoltzTraP2 26.3.1", "known_error": "In our only tests with gaps over 1 eV in r²SCAN, on three oxides and TiCoSb, whose gaps reach 2.2 eV, it fell short of all 14 measured coefficients, typically by a third. Our checks add no k-points between the lines that a note describes, so a value can occasionally be off by several times what they show, above all where many bands cross near an edge, as in a supercell."}, "notes": ["Each mass is that of one parabolic band with as many electrons and the same conductivity or Seebeck coefficient.", "The values without an axis are for grains of all orientations side by side. In so low a symmetry the axes are the conductivity's principal ones, which are found anew at each doping and temperature.", "While one sign of carrier conducts, the coefficient depends on how the relaxation time changes with energy, and not on its length. The second set of values has scattering in proportion to the density of states, which in doped crystals missed measurements by more, nearly always falling short, and sometimes had the wrong sign.", "The highest power factor is sought among the dopings of 10¹⁷ to 10²¹ per cm³ that give the coefficient the carriers' own sign, and leave the Fermi level within 0.5 eV of the gap.", "Doping only moves the Fermi level in the static crystal's bands, which is crude at 10²¹ per cm³. Phonon drag and polarons are left out, and whether the crystal can be so doped or so heated isn't calculated.", "The remaining notes are on the crystal's structure and ground state.", "r²SCAN puts Cu's and Ag's filled d levels too high, so such a compound's gap is typically 0.6 to 1.1 eV too narrow, and can close."], "caution": "Some of these results are doubtful; see the notes after them.", "values": {"net_doping_per_cm3": [1e+18, 1e+19, 1e+20, 1e+21], "seebeck_coefficient_microvolt_per_K": {"300 K": [-289, -118, -31, null], "600 K": [-380, -192, -61, null], "900 K": [-435, -243, -90, null]}, "seebeck_coefficient_with_scattering_by_density_of_states_microvolt_per_K": {"300 K": [-242, -81, -11, null], "600 K": [-327, -144, -24, null], "900 K": [-378, -187, -41, null]}, "seebeck_coefficient_by_axis_microvolt_per_K": {"best conducting": {"300 K": [-290, -118, -31, null], "600 K": [-380, -193, -62, null], "900 K": [-436, -244, -91, null]}, "second": {"300 K": [-289, -118, -31, null], "600 K": [-380, -192, -61, null], "900 K": [-435, -242, -89, null]}, "third": {"300 K": [-289, -118, -31, null], "600 K": [-379, -192, -61, null], "900 K": [-434, -242, -88, null]}}, "conductivity_over_relaxation_time_1e18_per_ohm_m_s": {"300 K": [0.13, 1.3, 10, null], "600 K": [0.13, 1.2, 9.9, null], "900 K": [0.12, 1.1, 9.5, null]}, "conductivity_over_relaxation_time_by_axis_1e18_per_ohm_m_s": {"best conducting": {"300 K": [0.15, 1.4, 11, null], "600 K": [0.14, 1.3, 11, null], "900 K": [0.13, 1.3, 11, null]}, "second": {"300 K": [0.13, 1.2, 9.7, null], "600 K": [0.12, 1.2, 9.5, null], "900 K": [0.11, 1.1, 9.1, null]}, "third": {"300 K": [0.13, 1.2, 9.5, null], "600 K": [0.12, 1.2, 9.3, null], "900 K": [0.11, 1.1, 8.9, null]}}, "fermi_level_above_the_conduction_band_bottom_eV": {"300 K": [-0.02, 0.07, 0.33, null], "600 K": [-0.1, 0.04, 0.32, null], "900 K": [-0.2, 0.0, 0.31, null]}, "conductivity_mass_in_electron_masses": {"300 K": [0.21, 0.22, 0.28, null], "600 K": [0.22, 0.23, 0.28, null], "900 K": [0.24, 0.25, 0.3, null]}, "seebeck_mass_in_electron_masses": {"300 K": [0.2, 0.2, 0.22, null], "600 K": [0.21, 0.21, 0.23, null], "900 K": [0.21, 0.21, 0.23, null]}, "highest_power_factor_over_relaxation_time_1e10_W_per_m_K2_s": {"300 K": 1.8, "600 K": 4.9, "900 K": 8.6}, "doping_at_that_power_factor_per_cm3": {"300 K": 8e+18, "600 K": 2e+19, "900 K": 4e+19}, "seebeck_coefficient_at_that_power_factor_microvolt_per_K": {"300 K": -135, "600 K": -139, "900 K": -139}, "gap_of_these_bands_eV": 2.41}, "structure": {"cell": {"a": 6.433, "b": 6.788, "c": 10.397, "alpha": 70.84, "beta": 89.95, "gamma": 89.91}, "sites": [["Ag", "1a", 0, 0, 0], ["Ag", "1a", 0.498, 0.5224, 0.6046], ["Zn", "1a", 0.0013, 0.1942, 0.5921], ["Zn", "1a", 0.4951, 0.9396, 0.7926], ["Zn", "1a", 0.4966, 0.3366, 0.0077], ["Zn", "1a", 0.496, 0.1272, 0.4069], ["Zn", "1a", 0.9893, 0.3921, 0.2111], ["Zn", "1a", 0.9945, 0.8012, 0.4052], ["In", "1a", 0.4966, 0.7371, 0.1987], ["In", "1a", 0.9962, 0.603, 0.803], ["S", "1a", 0.3585, 0.8151, 0.3969], ["S", "1a", 0.3602, 0.1768, 0.5982], ["S", "1a", 0.3605, 0.3867, 0.2072], ["S", "1a", 0.3802, 0.6019, 0.8181], ["S", "1a", 0.3932, 0.0177, 0.9891], ["S", "1a", 0.8579, 0.9498, 0.785], ["S", "1a", 0.8591, 0.3456, 0.0143], ["S", "1a", 0.8622, 0.1266, 0.4004], ["S", "1a", 0.8807, 0.7168, 0.2165], ["S", "1a", 0.8926, 0.5239, 0.596]], "relaxed_in": "r²SCAN", "starting_structure": "a calculated one from the Materials Project"}, "ground_state": {"method": "r²SCAN", "program": "dft", "energy_above_hull_meV_per_atom": 15, "magnetic_order": "none"}, "notes_on_the_results": {"notes": ["The bands are r²SCAN's, corrected by a fit to HSE06's own levels at 37 k-points. Near the edges the fit misses a point that is left out of it by about 1 meV, on average.", "The bands have a gap of 2.41 eV, against a gap of 1.74 eV in r²SCAN with spin–orbit coupling.", "Within 0.3 eV of their bottom, the conduction bands have minima at Γ (one valley).", "The sums count the calculated bands' states within 1.2 eV of the band edges, with BoltzTraP2's limit on the Fermi function's argument (fd._FD_XMAX) set to 60. For the second set, our script finds the mean squared velocity at each energy in bins of 0.005 meV, on up to eight randomly shifted k-meshes.", "BoltzTraP2 interpolated the bands from 590 k-points that symmetry leaves distinct, and misses further points near the edges by about 1 meV. The crystal's lattice planes lie up to 9.8 Å apart, so each k-point near a band edge was put on a line of 12 across the zone, at right angles to those planes. As a check, the sums were repeated with lines of half as many, and with a Fourier series that is smoother from one line to the next, each time with other random shifts. That changes the given tables of Seebeck coefficients and conductivities by 2% or less, with a coefficient's size taken as at least 86 μV/K and at most 500.", "A null Seebeck coefficient at one doping is where the Fermi level would lie over 0.5 eV beyond the gap, which wasn't calculated."]}, "run_times": {"this_property": ["r²SCAN+SOC single point with band energies, 13 runs (20 atoms, 24 k-points): from 22 s (bands at 7 k-points) to 4.5 min (bands at 78 k-points) on 16 vCPUs, summing to 26 min.", "Gaussian-process model of a hybrid's correction to the bands, 3 runs: 2 s each on 4 vCPUs (Intel Xeon), summing to 6 s.", "HSE06+SOC single point with band energies, 4 runs (20 atoms, 12 k-points, light settings): from 2.8 min (bands at 6 k-points) to 4.3 min (bands at 9 k-points) on 32 vCPUs (AMD EPYC), summing to 14 min.", "BoltzTraP2, band interpolation and Boltzmann transport, 3 runs (20 atoms, 18 bands): from 18 s to 23 s (both of those: 590 irreducible k-points) on 4 vCPUs (AMD EPYC), summing to 62 s.", "BoltzTraP2, band interpolation and search for valleys (20 atoms, 18 bands, 207 irreducible k-points): 4 s on 4 vCPUs (AMD EPYC).", "Together these used 14 vCPU-hours."]}}